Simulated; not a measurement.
{"series": "A film of wurtzite Al₀.₆₇Sc₀.₃₃N (0001), 8 cation planes thick, at the polar bulk's lattice, between two like electrodes, with 1/3 N removed for each outermost cation at the top face", "what_changes": "both electrodes", "about": "These values are gathered from the members' own records, and the series may have further members that aren't given here. A pair of members is compared in the methods that have both. The methods disagree on it if two put it in opposite orders, each by more than any stated margin, and it's otherwise too close to tell if one is within that margin. Signs are counted likewise. A percentage is null where the mean size is within the margin. Agreement between methods doesn't show that they're right.", "quantities": [{"quantity": "the electron barrier at the top electrode, with the polarisation pointing towards it, with HSE06's band edges, in eV", "methods_and_checks": ["Each is a shorted, periodic stack at 0 K, relaxed in r²SCAN+rVV10 in VASP from one domain, with interfaces that the learned potential PET-MAD proposed. The other methods are single points on that structure. The electrodes are strained onto the film, by amounts and in cells that can differ between members. An alloy is one ordered arrangement. A stack with an electrode of pure Fe, Co or Ni has collinear spin, and any other has no spin, even if it's magnetic. A barrier is the distance from the Fermi level to the film's band edge, extrapolated to its outermost cations along the straight line of the electrostatic potential at its middle's atoms, whose slope is the field. In a polar (001) fluorite that line is fitted with a tail from each face, which falls to 31% a plane, so its field is the one that the middle would have without the faces' distortions. The values with HSE06's edges are r²SCAN+rVV10's, moved by HSE06's shift of the edge in the film's bulk, so for one bulk their changes are r²SCAN+rVV10's own. These ideal interfaces miss our marks against measured ones, which are rough, oxidised and full of defects. Our 52 barriers with HSE06's edges are a mean of 0.6 eV (28%) off, counting three that we couldn't calculate as wholly wrong, and their changes between electrodes 0.47 eV (94%), with 71% of signs right. In GaN the Fermi level always came out too near the valence band, by up to 1.2 eV. In our own tests, HSE06 in the whole stack differed from its edges alone by a mean of 0.15 eV, and by up to 0.7 (25%). An electrode twice as thick moved two stacks' barriers by up to 0.07 eV (3%), and Quantum ESPRESSO matched VASP's PBEsol barriers to a mean of 0.01 eV (under 1%). Faces of nearly the same energy can have very different barriers, and the search can miss a lower one. Between HfO₂, Hf₀.₅Zr₀.₅O₂ and ZrO₂ on one electrode, beyond the usual shift between those films, 30% of the barriers differed by over 0.25 eV (14% of their mean), and the worst by 2.5 eV, which can reverse the change on switching. So such a difference may come from the face that was found, and not from the film or electrode."], "members": [{"member": "Al(111)", "note": "Its cell has 28 Å², with an electrode strained by up to 1%. It has doubts on a distorted electrode and a band edge that may pin a lower method.", "HSE06's edges on r²SCAN+rVV10's line-up": 0.87}, {"member": "Mo(110)", "note": "Its cell has 83 Å², with an electrode strained by up to 4%.", "HSE06's edges on r²SCAN+rVV10's line-up": 1.36}, {"member": "Pt(111)", "note": "Its cell has 28 Å², with an electrode strained by up to 2%. It has doubts on a band edge that may pin a lower method.", "HSE06's edges on r²SCAN+rVV10's line-up": 0.66}, {"member": "Ru(0001)", "note": "Its cell has 83 Å², with an electrode strained by up to 1%.", "HSE06's edges on r²SCAN+rVV10's line-up": 1.18}, {"member": "Ti-ended TiN(111)", "note": "Its cell has 28 Å², with an electrode strained by up to 6%. It has doubts on a band edge that may pin a lower method.", "HSE06's edges on r²SCAN+rVV10's line-up": 0.94}, {"member": "W(110)", "note": "Its cell has 83 Å², with an electrode strained by up to 5%.", "HSE06's edges on r²SCAN+rVV10's line-up": 1.48}]}, {"quantity": "the electron barrier at the top electrode, with the polarisation pointing towards it, in eV", "methods_and_checks": ["Each is a shorted, periodic stack at 0 K, relaxed in r²SCAN+rVV10 in VASP from one domain, with interfaces that the learned potential PET-MAD proposed. The other methods are single points on that structure. The electrodes are strained onto the film, by amounts and in cells that can differ between members. An alloy is one ordered arrangement. A stack with an electrode of pure Fe, Co or Ni has collinear spin, and any other has no spin, even if it's magnetic. A barrier is the distance from the Fermi level to the film's band edge, extrapolated to its outermost cations along the straight line of the electrostatic potential at its middle's atoms, whose slope is the field. In a polar (001) fluorite that line is fitted with a tail from each face, which falls to 31% a plane, so its field is the one that the middle would have without the faces' distortions. These ideal interfaces miss our marks against measured ones, which are rough, oxidised and full of defects. Our 52 barriers with HSE06's edges are a mean of 0.6 eV (28%) off, counting three that we couldn't calculate as wholly wrong, and their changes between electrodes 0.47 eV (94%), with 71% of signs right. In GaN the Fermi level always came out too near the valence band, by up to 1.2 eV. In our own tests, HSE06 in the whole stack differed from its edges alone by a mean of 0.15 eV, and by up to 0.7 (25%). An electrode twice as thick moved two stacks' barriers by up to 0.07 eV (3%), and Quantum ESPRESSO matched VASP's PBEsol barriers to a mean of 0.01 eV (under 1%). Faces of nearly the same energy can have very different barriers, and the search can miss a lower one. Between HfO₂, Hf₀.₅Zr₀.₅O₂ and ZrO₂ on one electrode, beyond the usual shift between those films, 30% of the barriers differed by over 0.25 eV (14% of their mean), and the worst by 2.5 eV, which can reverse the change on switching. So such a difference may come from the face that was found, and not from the film or electrode."], "members": [{"member": "Al(111)", "note": "Its cell has 28 Å², with an electrode strained by up to 1%. It has doubts on a distorted electrode and a band edge that may pin a lower method.", "r²SCAN+rVV10": 0.53, "LDA": 0.25, "RPBE": 0.42, "TASK": 0.83}, {"member": "Mo(110)", "note": "Its cell has 83 Å², with an electrode strained by up to 4%.", "r²SCAN+rVV10": 1.02, "PBEsol": 0.79, "LDA": 0.74, "RPBE": 0.9, "TASK": 1.33}, {"member": "Pt(111)", "note": "Its cell has 28 Å², with an electrode strained by up to 2%. It has doubts on a band edge that may pin a lower method.", "r²SCAN+rVV10": 0.32, "PBEsol": 0.13, "LDA": 0.06, "TASK": 0.61}, {"member": "Ru(0001)", "note": "Its cell has 83 Å², with an electrode strained by up to 1%.", "r²SCAN+rVV10": 0.84, "PBEsol": 0.61, "LDA": 0.55, "RPBE": 0.71, "TASK": 1.14}, {"member": "Ti-ended TiN(111)", "note": "Its cell has 28 Å², with an electrode strained by up to 6%. It has doubts on a band edge that may pin a lower method.", "r²SCAN+rVV10": 0.61, "PBEsol": 0.4, "LDA": 0.35, "RPBE": 0.51, "TASK": 0.87}, {"member": "W(110)", "note": "Its cell has 83 Å², with an electrode strained by up to 5%.", "r²SCAN+rVV10": 1.14, "PBEsol": 0.89, "LDA": 0.84, "RPBE": 1.0, "TASK": 1.46}]}, {"quantity": "the electron barrier at the top electrode, with the polarisation pointing away from it, with HSE06's band edges, in eV", "methods_and_checks": ["Each is a shorted, periodic stack at 0 K, relaxed in r²SCAN+rVV10 in VASP from one domain, with interfaces that the learned potential PET-MAD proposed. The other methods are single points on that structure. The electrodes are strained onto the film, by amounts and in cells that can differ between members. An alloy is one ordered arrangement. A stack with an electrode of pure Fe, Co or Ni has collinear spin, and any other has no spin, even if it's magnetic. A barrier is the distance from the Fermi level to the film's band edge, extrapolated to its outermost cations along the straight line of the electrostatic potential at its middle's atoms, whose slope is the field. In a polar (001) fluorite that line is fitted with a tail from each face, which falls to 31% a plane, so its field is the one that the middle would have without the faces' distortions. The values with HSE06's edges are r²SCAN+rVV10's, moved by HSE06's shift of the edge in the film's bulk, so for one bulk their changes are r²SCAN+rVV10's own. These ideal interfaces miss our marks against measured ones, which are rough, oxidised and full of defects. Our 52 barriers with HSE06's edges are a mean of 0.6 eV (28%) off, counting three that we couldn't calculate as wholly wrong, and their changes between electrodes 0.47 eV (94%), with 71% of signs right. In GaN the Fermi level always came out too near the valence band, by up to 1.2 eV. In our own tests, HSE06 in the whole stack differed from its edges alone by a mean of 0.15 eV, and by up to 0.7 (25%). An electrode twice as thick moved two stacks' barriers by up to 0.07 eV (3%), and Quantum ESPRESSO matched VASP's PBEsol barriers to a mean of 0.01 eV (under 1%). Faces of nearly the same energy can have very different barriers, and the search can miss a lower one. Between HfO₂, Hf₀.₅Zr₀.₅O₂ and ZrO₂ on one electrode, beyond the usual shift between those films, 30% of the barriers differed by over 0.25 eV (14% of their mean), and the worst by 2.5 eV, which can reverse the change on switching. So such a difference may come from the face that was found, and not from the film or electrode."], "members": [{"member": "Al(111)", "note": "Its cell has 28 Å², with an electrode strained by up to 1%. It has doubts on a distorted electrode and a band edge that may pin a lower method.", "HSE06's edges on r²SCAN+rVV10's line-up": 1.12}, {"member": "Mo(110)", "note": "Its cell has 83 Å², with an electrode strained by up to 4%.", "HSE06's edges on r²SCAN+rVV10's line-up": 1.18}, {"member": "Pt(111)", "note": "Its cell has 28 Å², with an electrode strained by up to 2%. It has doubts on a band edge that may pin a lower method.", "HSE06's edges on r²SCAN+rVV10's line-up": 1.97}, {"member": "Ru(0001)", "note": "Its cell has 83 Å², with an electrode strained by up to 1%.", "HSE06's edges on r²SCAN+rVV10's line-up": 1.66}, {"member": "Ti-ended TiN(111)", "note": "Its cell has 28 Å², with an electrode strained by up to 6%. It has doubts on a band edge that may pin a lower method.", "HSE06's edges on r²SCAN+rVV10's line-up": 0.77}, {"member": "W(110)", "note": "Its cell has 83 Å², with an electrode strained by up to 5%.", "HSE06's edges on r²SCAN+rVV10's line-up": 1.3}]}, {"quantity": "the electron barrier at the top electrode, with the polarisation pointing away from it, in eV", "methods_and_checks": ["Each is a shorted, periodic stack at 0 K, relaxed in r²SCAN+rVV10 in VASP from one domain, with interfaces that the learned potential PET-MAD proposed. The other methods are single points on that structure. The electrodes are strained onto the film, by amounts and in cells that can differ between members. An alloy is one ordered arrangement. A stack with an electrode of pure Fe, Co or Ni has collinear spin, and any other has no spin, even if it's magnetic. A barrier is the distance from the Fermi level to the film's band edge, extrapolated to its outermost cations along the straight line of the electrostatic potential at its middle's atoms, whose slope is the field. In a polar (001) fluorite that line is fitted with a tail from each face, which falls to 31% a plane, so its field is the one that the middle would have without the faces' distortions. These ideal interfaces miss our marks against measured ones, which are rough, oxidised and full of defects. Our 52 barriers with HSE06's edges are a mean of 0.6 eV (28%) off, counting three that we couldn't calculate as wholly wrong, and their changes between electrodes 0.47 eV (94%), with 71% of signs right. In GaN the Fermi level always came out too near the valence band, by up to 1.2 eV. In our own tests, HSE06 in the whole stack differed from its edges alone by a mean of 0.15 eV, and by up to 0.7 (25%). An electrode twice as thick moved two stacks' barriers by up to 0.07 eV (3%), and Quantum ESPRESSO matched VASP's PBEsol barriers to a mean of 0.01 eV (under 1%). Faces of nearly the same energy can have very different barriers, and the search can miss a lower one. Between HfO₂, Hf₀.₅Zr₀.₅O₂ and ZrO₂ on one electrode, beyond the usual shift between those films, 30% of the barriers differed by over 0.25 eV (14% of their mean), and the worst by 2.5 eV, which can reverse the change on switching. So such a difference may come from the face that was found, and not from the film or electrode."], "members": [{"member": "Al(111)", "note": "Its cell has 28 Å², with an electrode strained by up to 1%. It has doubts on a distorted electrode and a band edge that may pin a lower method.", "r²SCAN+rVV10": 0.78, "PBEsol": 0.55, "LDA": 0.49, "RPBE": 0.66, "TASK": 1.11}, {"member": "Mo(110)", "note": "Its cell has 83 Å², with an electrode strained by up to 4%.", "r²SCAN+rVV10": 0.84, "PBEsol": 0.62, "LDA": 0.58, "RPBE": 0.72, "TASK": 1.12}, {"member": "Pt(111)", "note": "Its cell has 28 Å², with an electrode strained by up to 2%. It has doubts on a band edge that may pin a lower method.", "r²SCAN+rVV10": 1.63, "PBEsol": 1.34, "LDA": 1.31, "RPBE": 1.45, "TASK": 2.06}, {"member": "Ru(0001)", "note": "Its cell has 83 Å², with an electrode strained by up to 1%.", "r²SCAN+rVV10": 1.33, "PBEsol": 1.05, "LDA": 1.01, "RPBE": 1.16, "TASK": 1.67}, {"member": "Ti-ended TiN(111)", "note": "Its cell has 28 Å², with an electrode strained by up to 6%. It has doubts on a band edge that may pin a lower method.", "r²SCAN+rVV10": 0.43, "PBEsol": 0.27, "LDA": 0.23, "RPBE": 0.36, "TASK": 0.66}, {"member": "W(110)", "note": "Its cell has 83 Å², with an electrode strained by up to 5%.", "r²SCAN+rVV10": 0.96, "PBEsol": 0.73, "LDA": 0.7, "RPBE": 0.84, "TASK": 1.26}], "agreement": {"margin": 0.05, "all methods": {"on_each_member's_sign": {"agree": 6, "disagree": 0}, "on_each_pair's_order": {"agree": 14, "disagree": 0, "too_close_to_tell": 1}}, "PBEsol against r²SCAN+rVV10": {"on_each_member's_sign": {"agree": 6, "disagree": 0}, "on_each_pair's_order": {"agree": 15, "disagree": 0}, "mean_difference": -0.235, "mean_absolute_difference_as_percent_of_the_mean_size": 23.6, "mean_absolute_difference_in_changes_between_members_as_percent_of_their_mean_size": 10.7}, "LDA against r²SCAN+rVV10": {"on_each_member's_sign": {"agree": 6, "disagree": 0}, "on_each_pair's_order": {"agree": 15, "disagree": 0}, "mean_difference": -0.275, "mean_absolute_difference_as_percent_of_the_mean_size": 27.6, "mean_absolute_difference_in_changes_between_members_as_percent_of_their_mean_size": 10.4}, "RPBE against r²SCAN+rVV10": {"on_each_member's_sign": {"agree": 6, "disagree": 0}, "on_each_pair's_order": {"agree": 15, "disagree": 0}, "mean_difference": -0.13, "mean_absolute_difference_as_percent_of_the_mean_size": 13.1, "mean_absolute_difference_in_changes_between_members_as_percent_of_their_mean_size": 9.0}, "TASK against r²SCAN+rVV10": {"on_each_member's_sign": {"agree": 6, "disagree": 0}, "on_each_pair's_order": {"agree": 14, "disagree": 0, "too_close_to_tell": 1}, "mean_difference": 0.318, "mean_absolute_difference_as_percent_of_the_mean_size": 32.0, "mean_absolute_difference_in_changes_between_members_as_percent_of_their_mean_size": 15.6}}}, {"quantity": "the upward polarisation in the film's middle, as a share of the bulk's at the same strain, after relaxing from the upward state", "methods_and_checks": ["Each is a shorted, periodic stack at 0 K, relaxed in r²SCAN+rVV10 in VASP from one domain, with interfaces that the learned potential PET-MAD proposed. The other methods are single points on that structure. The electrodes are strained onto the film, by amounts and in cells that can differ between members. An alloy is one ordered arrangement. A stack with an electrode of pure Fe, Co or Ni has collinear spin, and any other has no spin, even if it's magnetic. The barriers' changes on switching also miss our mark. Eight are a mean of 0.7 eV (130%) from measured ones, which is worse than guessing no change. SrRuO₃'s screening length on BaTiO₃ is 2.1 and 3.4 times two measured ones. An electrode twice as thick moved two stacks' changes by 0.05 eV (14 and 10%). Faces of nearly the same energy can have very different barriers, and the search can miss a lower one. Between HfO₂, Hf₀.₅Zr₀.₅O₂ and ZrO₂ on one electrode, beyond the usual shift between those films, 30% of the barriers differed by over 0.25 eV (14% of their mean), and the worst by 2.5 eV, which can reverse the change on switching. So such a difference may come from the face that was found, and not from the film or electrode."], "members": [{"member": "Al(111)", "note": "Its cell has 28 Å², with an electrode strained by up to 1%. It has doubts on a distorted electrode and a band edge that may pin a lower method.", "r²SCAN+rVV10": 0.98}, {"member": "Mo(110)", "note": "Its cell has 83 Å², with an electrode strained by up to 4%.", "r²SCAN+rVV10": 1.01}, {"member": "Pt(111)", "note": "Its cell has 28 Å², with an electrode strained by up to 2%. It has doubts on a band edge that may pin a lower method.", "r²SCAN+rVV10": 0.91}, {"member": "Ru(0001)", "note": "Its cell has 83 Å², with an electrode strained by up to 1%.", "r²SCAN+rVV10": 0.98}, {"member": "Ti-ended TiN(111)", "note": "Its cell has 28 Å², with an electrode strained by up to 6%. It has doubts on a band edge that may pin a lower method.", "r²SCAN+rVV10": 1.0}, {"member": "W(110)", "note": "Its cell has 83 Å², with an electrode strained by up to 5%.", "r²SCAN+rVV10": 1.01}]}, {"quantity": "the downward polarisation in the film's middle, as a share of the bulk's at the same strain, after relaxing from the downward state", "methods_and_checks": ["Each is a shorted, periodic stack at 0 K, relaxed in r²SCAN+rVV10 in VASP from one domain, with interfaces that the learned potential PET-MAD proposed. The other methods are single points on that structure. The electrodes are strained onto the film, by amounts and in cells that can differ between members. An alloy is one ordered arrangement. A stack with an electrode of pure Fe, Co or Ni has collinear spin, and any other has no spin, even if it's magnetic. The barriers' changes on switching also miss our mark. Eight are a mean of 0.7 eV (130%) from measured ones, which is worse than guessing no change. SrRuO₃'s screening length on BaTiO₃ is 2.1 and 3.4 times two measured ones. An electrode twice as thick moved two stacks' changes by 0.05 eV (14 and 10%). Faces of nearly the same energy can have very different barriers, and the search can miss a lower one. Between HfO₂, Hf₀.₅Zr₀.₅O₂ and ZrO₂ on one electrode, beyond the usual shift between those films, 30% of the barriers differed by over 0.25 eV (14% of their mean), and the worst by 2.5 eV, which can reverse the change on switching. So such a difference may come from the face that was found, and not from the film or electrode."], "members": [{"member": "Al(111)", "note": "Its cell has 28 Å², with an electrode strained by up to 1%. It has doubts on a distorted electrode and a band edge that may pin a lower method.", "r²SCAN+rVV10": 1.01}, {"member": "Mo(110)", "note": "Its cell has 83 Å², with an electrode strained by up to 4%.", "r²SCAN+rVV10": 1.03}, {"member": "Pt(111)", "note": "Its cell has 28 Å², with an electrode strained by up to 2%. It has doubts on a band edge that may pin a lower method.", "r²SCAN+rVV10": 1.03}, {"member": "Ru(0001)", "note": "Its cell has 83 Å², with an electrode strained by up to 1%.", "r²SCAN+rVV10": 1.03}, {"member": "Ti-ended TiN(111)", "note": "Its cell has 28 Å², with an electrode strained by up to 6%. It has doubts on a band edge that may pin a lower method.", "r²SCAN+rVV10": 1.07}, {"member": "W(110)", "note": "Its cell has 83 Å², with an electrode strained by up to 5%.", "r²SCAN+rVV10": 1.03}]}, {"quantity": "the top electrode's electron barrier with the polarisation pointing away from it, less that with it pointing towards it, in eV", "methods_and_checks": ["Each is a shorted, periodic stack at 0 K, relaxed in r²SCAN+rVV10 in VASP from one domain, with interfaces that the learned potential PET-MAD proposed. The other methods are single points on that structure. The electrodes are strained onto the film, by amounts and in cells that can differ between members. An alloy is one ordered arrangement. A stack with an electrode of pure Fe, Co or Ni has collinear spin, and any other has no spin, even if it's magnetic. A barrier is the distance from the Fermi level to the film's band edge, extrapolated to its outermost cations along the straight line of the electrostatic potential at its middle's atoms, whose slope is the field. In a polar (001) fluorite that line is fitted with a tail from each face, which falls to 31% a plane, so its field is the one that the middle would have without the faces' distortions. A cubic electrode on a perovskite starts from one registry in both polarities, and otherwise each polarity has its own lowest interfaces. A change in their bonding can outweigh the imperfect screening, and reverse the sign. The barriers' changes on switching also miss our mark. Eight are a mean of 0.7 eV (130%) from measured ones, which is worse than guessing no change. SrRuO₃'s screening length on BaTiO₃ is 2.1 and 3.4 times two measured ones. An electrode twice as thick moved two stacks' changes by 0.05 eV (14 and 10%). Faces of nearly the same energy can have very different barriers, and the search can miss a lower one. Between HfO₂, Hf₀.₅Zr₀.₅O₂ and ZrO₂ on one electrode, beyond the usual shift between those films, 30% of the barriers differed by over 0.25 eV (14% of their mean), and the worst by 2.5 eV, which can reverse the change on switching. So such a difference may come from the face that was found, and not from the film or electrode."], "members": [{"member": "Al(111)", "note": "Its cell has 28 Å², with an electrode strained by up to 1%. It has doubts on a distorted electrode and a band edge that may pin a lower method.", "r²SCAN+rVV10": 0.25, "PBEsol": 0.24, "LDA": 0.24, "RPBE": 0.24, "TASK": 0.28}, {"member": "Mo(110)", "note": "Its cell has 83 Å², with an electrode strained by up to 4%."}, {"member": "Pt(111)", "note": "Its cell has 28 Å², with an electrode strained by up to 2%. It has doubts on a band edge that may pin a lower method.", "r²SCAN+rVV10": 1.31, "PBEsol": 1.21, "LDA": 1.24, "RPBE": 1.26, "TASK": 1.45}, {"member": "Ru(0001)", "note": "Its cell has 83 Å², with an electrode strained by up to 1%.", "r²SCAN+rVV10": 0.48, "PBEsol": 0.44, "LDA": 0.46, "RPBE": 0.45, "TASK": 0.53}, {"member": "Ti-ended TiN(111)", "note": "Its cell has 28 Å², with an electrode strained by up to 6%. It has doubts on a band edge that may pin a lower method.", "PBEsol": -0.13, "LDA": -0.12, "RPBE": -0.15, "TASK": -0.2}, {"member": "W(110)", "note": "Its cell has 83 Å², with an electrode strained by up to 5%.", "PBEsol": -0.15, "LDA": -0.14, "TASK": -0.2}]}, {"quantity": "the top electrode's effective screening length, in Å", "methods_and_checks": ["Each is a shorted, periodic stack at 0 K, relaxed in r²SCAN+rVV10 in VASP from one domain, with interfaces that the learned potential PET-MAD proposed. The other methods are single points on that structure. The electrodes are strained onto the film, by amounts and in cells that can differ between members. An alloy is one ordered arrangement. A stack with an electrode of pure Fe, Co or Ni has collinear spin, and any other has no spin, even if it's magnetic. A barrier is the distance from the Fermi level to the film's band edge, extrapolated to its outermost cations along the straight line of the electrostatic potential at its middle's atoms, whose slope is the field. In a polar (001) fluorite that line is fitted with a tail from each face, which falls to 31% a plane, so its field is the one that the middle would have without the faces' distortions. The effective screening length is ε₀ times the barrier's change on switching, over the displacement field's. A cubic electrode on a perovskite starts from one registry in both polarities, and otherwise each polarity has its own lowest interfaces. A change in their bonding can outweigh the imperfect screening, and reverse the sign. The barriers' changes on switching also miss our mark. Eight are a mean of 0.7 eV (130%) from measured ones, which is worse than guessing no change. SrRuO₃'s screening length on BaTiO₃ is 2.1 and 3.4 times two measured ones. An electrode twice as thick moved two stacks' changes by 0.05 eV (14 and 10%). Faces of nearly the same energy can have very different barriers, and the search can miss a lower one. Between HfO₂, Hf₀.₅Zr₀.₅O₂ and ZrO₂ on one electrode, beyond the usual shift between those films, 30% of the barriers differed by over 0.25 eV (14% of their mean), and the worst by 2.5 eV, which can reverse the change on switching. So such a difference may come from the face that was found, and not from the film or electrode."], "members": [{"member": "Al(111)", "note": "Its cell has 28 Å², with an electrode strained by up to 1%. It has doubts on a distorted electrode and a band edge that may pin a lower method.", "r²SCAN+rVV10": 0.01}, {"member": "Mo(110)", "note": "Its cell has 83 Å², with an electrode strained by up to 4%."}, {"member": "Pt(111)", "note": "Its cell has 28 Å², with an electrode strained by up to 2%. It has doubts on a band edge that may pin a lower method.", "r²SCAN+rVV10": 0.057}, {"member": "Ru(0001)", "note": "Its cell has 83 Å², with an electrode strained by up to 1%.", "r²SCAN+rVV10": 0.02}, {"member": "Ti-ended TiN(111)", "note": "Its cell has 28 Å², with an electrode strained by up to 6%. It has doubts on a band edge that may pin a lower method.", "r²SCAN+rVV10": -0.007}, {"member": "W(110)", "note": "Its cell has 83 Å², with an electrode strained by up to 5%.", "r²SCAN+rVV10": -0.007}]}, {"quantity": "the built-in voltage, as the top's electron barrier less the bottom's at no displacement field, in V", "methods_and_checks": ["Each is a shorted, periodic stack at 0 K, relaxed in r²SCAN+rVV10 in VASP from one domain, with interfaces that the learned potential PET-MAD proposed. The other methods are single points on that structure. The electrodes are strained onto the film, by amounts and in cells that can differ between members. An alloy is one ordered arrangement. A stack with an electrode of pure Fe, Co or Ni has collinear spin, and any other has no spin, even if it's magnetic. A barrier is the distance from the Fermi level to the film's band edge, extrapolated to its outermost cations along the straight line of the electrostatic potential at its middle's atoms, whose slope is the field. In a polar (001) fluorite that line is fitted with a tail from each face, which falls to 31% a plane, so its field is the one that the middle would have without the faces' distortions. The four built-in voltages that we checked against measurements were a mean of 1.3 V (about 190%) off, and two had the wrong sign. Faces of nearly the same energy can have very different barriers, and the search can miss a lower one. Between HfO₂, Hf₀.₅Zr₀.₅O₂ and ZrO₂ on one electrode, beyond the usual shift between those films, 30% of the barriers differed by over 0.25 eV (14% of their mean), and the worst by 2.5 eV, which can reverse the change on switching. So such a difference may come from the face that was found, and not from the film or electrode."], "members": [{"member": "Al(111)", "note": "Its cell has 28 Å², with an electrode strained by up to 1%. It has doubts on a distorted electrode and a band edge that may pin a lower method.", "r²SCAN+rVV10": -0.34, "PBEsol": -0.32, "RPBE": -0.32, "TASK": -0.37}, {"member": "Mo(110)", "note": "Its cell has 83 Å², with an electrode strained by up to 4%."}, {"member": "Pt(111)", "note": "Its cell has 28 Å², with an electrode strained by up to 2%. It has doubts on a band edge that may pin a lower method.", "r²SCAN+rVV10": -0.99, "PBEsol": -0.91, "LDA": -0.92, "RPBE": -0.92, "TASK": -1.13}, {"member": "Ru(0001)", "note": "Its cell has 83 Å², with an electrode strained by up to 1%.", "r²SCAN+rVV10": -0.48, "PBEsol": -0.45, "LDA": -0.45, "RPBE": -0.44, "TASK": -0.56}, {"member": "Ti-ended TiN(111)", "note": "Its cell has 28 Å², with an electrode strained by up to 6%. It has doubts on a band edge that may pin a lower method.", "r²SCAN+rVV10": -0.66, "PBEsol": -0.64, "LDA": -0.64, "RPBE": -0.63, "TASK": -0.7}, {"member": "W(110)", "note": "Its cell has 83 Å², with an electrode strained by up to 5%."}]}, {"quantity": "the energy polarised upwards less downwards, in J/m²", "methods_and_checks": ["Each is a shorted, periodic stack at 0 K, relaxed in r²SCAN+rVV10 in VASP from one domain, with interfaces that the learned potential PET-MAD proposed. The other methods are single points on that structure. The electrodes are strained onto the film, by amounts and in cells that can differ between members. An alloy is one ordered arrangement. A stack with an electrode of pure Fe, Co or Ni has collinear spin, and any other has no spin, even if it's magnetic. These energies have no measured values to be checked against. Faces of nearly the same energy can have very different barriers, and the search can miss a lower one. Between HfO₂, Hf₀.₅Zr₀.₅O₂ and ZrO₂ on one electrode, beyond the usual shift between those films, 30% of the barriers differed by over 0.25 eV (14% of their mean), and the worst by 2.5 eV, which can reverse the change on switching. So such a difference may come from the face that was found, and not from the film or electrode."], "members": [{"member": "Al(111)", "note": "Its cell has 28 Å², with an electrode strained by up to 1%. It has doubts on a distorted electrode and a band edge that may pin a lower method.", "r²SCAN+rVV10": 0.28, "PBEsol": 0.27, "RPBE": 0.34}, {"member": "Mo(110)", "note": "Its cell has 83 Å², with an electrode strained by up to 4%.", "r²SCAN+rVV10": 0.44, "LDA": 0.37, "RPBE": 0.44}, {"member": "Pt(111)", "note": "Its cell has 28 Å², with an electrode strained by up to 2%. It has doubts on a band edge that may pin a lower method.", "r²SCAN+rVV10": 0.58, "PBEsol": 0.49, "LDA": 0.43, "RPBE": 0.62}, {"member": "Ru(0001)", "note": "Its cell has 83 Å², with an electrode strained by up to 1%.", "r²SCAN+rVV10": 0.51, "PBEsol": 0.45, "LDA": 0.44, "RPBE": 0.49}, {"member": "Ti-ended TiN(111)", "note": "Its cell has 28 Å², with an electrode strained by up to 6%. It has doubts on a band edge that may pin a lower method.", "r²SCAN+rVV10": 0.02, "PBEsol": -0.01, "LDA": -0.06, "RPBE": 0.06}, {"member": "W(110)", "note": "Its cell has 83 Å², with an electrode strained by up to 5%.", "r²SCAN+rVV10": 0.57, "PBEsol": 0.49, "LDA": 0.5, "RPBE": 0.5}]}, {"quantity": "the energy of the change, with the film polarised upwards, in eV for each atom or OH added, removed or replaced, against the gases' molecules", "methods_and_checks": ["Each is a shorted, periodic stack at 0 K, relaxed in r²SCAN+rVV10 in VASP from one domain, with interfaces that the learned potential PET-MAD proposed. The other methods are single points on that structure. The electrodes are strained onto the film, by amounts and in cells that can differ between members. An alloy is one ordered arrangement. A stack with an electrode of pure Fe, Co or Ni has collinear spin, and any other has no spin, even if it's magnetic. These energies have no measured values to be checked against. Faces of nearly the same energy can have very different barriers, and the search can miss a lower one. Between HfO₂, Hf₀.₅Zr₀.₅O₂ and ZrO₂ on one electrode, beyond the usual shift between those films, 30% of the barriers differed by over 0.25 eV (14% of their mean), and the worst by 2.5 eV, which can reverse the change on switching. So such a difference may come from the face that was found, and not from the film or electrode."], "members": [{"member": "Al(111)", "note": "Its cell has 28 Å², with an electrode strained by up to 1%. It has doubts on a distorted electrode and a band edge that may pin a lower method.", "r²SCAN+rVV10": 4.08, "PBEsol": 3.64, "LDA": 4.07, "RPBE": 3.13}, {"member": "Mo(110)", "note": "Its cell has 83 Å², with an electrode strained by up to 4%.", "r²SCAN+rVV10": 3.09, "PBEsol": 2.67, "LDA": 3.08, "RPBE": 2.22}, {"member": "Pt(111)", "note": "Its cell has 28 Å², with an electrode strained by up to 2%. It has doubts on a band edge that may pin a lower method.", "r²SCAN+rVV10": 2.31, "PBEsol": 1.93, "LDA": 2.17, "RPBE": 1.68}, {"member": "Ru(0001)", "note": "Its cell has 83 Å², with an electrode strained by up to 1%.", "r²SCAN+rVV10": 2.97, "PBEsol": 2.55, "LDA": 2.91, "RPBE": 2.16}, {"member": "Ti-ended TiN(111)", "note": "Its cell has 28 Å², with an electrode strained by up to 6%. It has doubts on a band edge that may pin a lower method.", "r²SCAN+rVV10": 3.48, "PBEsol": 3.03, "LDA": 3.44, "RPBE": 2.54}, {"member": "W(110)", "note": "Its cell has 83 Å², with an electrode strained by up to 5%.", "r²SCAN+rVV10": 3.11, "PBEsol": 2.72, "LDA": 3.14, "RPBE": 2.21}], "agreement": {"margin": 0.05, "all methods": {"on_each_member's_sign": {"agree": 6, "disagree": 0}, "on_each_pair's_order": {"agree": 13, "disagree": 0, "too_close_to_tell": 2}}, "PBEsol against r²SCAN+rVV10": {"on_each_member's_sign": {"agree": 6, "disagree": 0}, "on_each_pair's_order": {"agree": 14, "disagree": 0, "too_close_to_tell": 1}, "mean_difference": -0.417, "mean_absolute_difference_as_percent_of_the_mean_size": 13.1, "mean_absolute_difference_in_changes_between_members_as_percent_of_their_mean_size": 4.8}, "LDA against r²SCAN+rVV10": {"on_each_member's_sign": {"agree": 6, "disagree": 0}, "on_each_pair's_order": {"agree": 14, "disagree": 0, "too_close_to_tell": 1}, "mean_difference": -0.0383, "mean_absolute_difference_as_percent_of_the_mean_size": 1.5, "mean_absolute_difference_in_changes_between_members_as_percent_of_their_mean_size": 9.9}, "RPBE against r²SCAN+rVV10": {"on_each_member's_sign": {"agree": 6, "disagree": 0}, "on_each_pair's_order": {"agree": 13, "disagree": 0, "too_close_to_tell": 2}, "mean_difference": -0.85, "mean_absolute_difference_as_percent_of_the_mean_size": 26.8, "mean_absolute_difference_in_changes_between_members_as_percent_of_their_mean_size": 19.4}}}, {"quantity": "the energy of the change, with the film polarised downwards, in eV for each atom or OH added, removed or replaced, against the gases' molecules", "methods_and_checks": ["Each is a shorted, periodic stack at 0 K, relaxed in r²SCAN+rVV10 in VASP from one domain, with interfaces that the learned potential PET-MAD proposed. The other methods are single points on that structure. The electrodes are strained onto the film, by amounts and in cells that can differ between members. An alloy is one ordered arrangement. A stack with an electrode of pure Fe, Co or Ni has collinear spin, and any other has no spin, even if it's magnetic. These energies have no measured values to be checked against. Faces of nearly the same energy can have very different barriers, and the search can miss a lower one. Between HfO₂, Hf₀.₅Zr₀.₅O₂ and ZrO₂ on one electrode, beyond the usual shift between those films, 30% of the barriers differed by over 0.25 eV (14% of their mean), and the worst by 2.5 eV, which can reverse the change on switching. So such a difference may come from the face that was found, and not from the film or electrode."], "members": [{"member": "Al(111)", "note": "Its cell has 28 Å², with an electrode strained by up to 1%. It has doubts on a distorted electrode and a band edge that may pin a lower method.", "r²SCAN+rVV10": 3.59, "PBEsol": 3.18, "LDA": 3.69, "RPBE": 2.55}, {"member": "Mo(110)", "note": "Its cell has 83 Å², with an electrode strained by up to 4%.", "r²SCAN+rVV10": 2.32, "PBEsol": 2.02, "LDA": 2.44, "RPBE": 1.46}, {"member": "Pt(111)", "note": "Its cell has 28 Å², with an electrode strained by up to 2%. It has doubts on a band edge that may pin a lower method.", "r²SCAN+rVV10": 1.3, "PBEsol": 1.09, "LDA": 1.43, "RPBE": 0.61}, {"member": "Ru(0001)", "note": "Its cell has 83 Å², with an electrode strained by up to 1%.", "r²SCAN+rVV10": 2.09, "PBEsol": 1.77, "LDA": 2.16, "RPBE": 1.31}, {"member": "Ti-ended TiN(111)", "note": "Its cell has 28 Å², with an electrode strained by up to 6%. It has doubts on a band edge that may pin a lower method.", "r²SCAN+rVV10": 3.45, "PBEsol": 3.05, "LDA": 3.54, "RPBE": 2.44}, {"member": "W(110)", "note": "Its cell has 83 Å², with an electrode strained by up to 5%.", "r²SCAN+rVV10": 2.14, "PBEsol": 1.88, "LDA": 2.29, "RPBE": 1.36}], "agreement": {"margin": 0.05, "all methods": {"on_each_member's_sign": {"agree": 6, "disagree": 0}, "on_each_pair's_order": {"agree": 14, "disagree": 0, "too_close_to_tell": 1}}, "PBEsol against r²SCAN+rVV10": {"on_each_member's_sign": {"agree": 6, "disagree": 0}, "on_each_pair's_order": {"agree": 14, "disagree": 0, "too_close_to_tell": 1}, "mean_difference": -0.317, "mean_absolute_difference_as_percent_of_the_mean_size": 12.8, "mean_absolute_difference_in_changes_between_members_as_percent_of_their_mean_size": 9.2}, "LDA against r²SCAN+rVV10": {"on_each_member's_sign": {"agree": 6, "disagree": 0}, "on_each_pair's_order": {"agree": 14, "disagree": 0, "too_close_to_tell": 1}, "mean_difference": 0.11, "mean_absolute_difference_as_percent_of_the_mean_size": 4.4, "mean_absolute_difference_in_changes_between_members_as_percent_of_their_mean_size": 3.4}, "RPBE against r²SCAN+rVV10": {"on_each_member's_sign": {"agree": 6, "disagree": 0}, "on_each_pair's_order": {"agree": 14, "disagree": 0, "too_close_to_tell": 1}, "mean_difference": -0.86, "mean_absolute_difference_as_percent_of_the_mean_size": 34.7, "mean_absolute_difference_in_changes_between_members_as_percent_of_their_mean_size": 16.0}}}]}